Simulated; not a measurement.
{"formula": "Pd3P2S8", "space_group": "P-3m1", "property": "lattice thermal conductivity", "of": {"temperature_K": 600}, "method": {"name": "the phonons' Boltzmann equation with three-phonon, four-phonon and isotope scattering, and wave-like tunnelling between branches, on forces from r²SCAN+rVV10", "program": "The DFT code, phono3py 4.13 and FourPhonon 1.3, with our own scripts for the force constants", "known_error": "In our test of r²SCAN+rVV10 near 300 K on 14 crystals of layers or chains, and none of molecules, it was typically a factor of 1.4 from the measured value, and mostly too high."}, "notes": ["The conductivity is a mean over directions, for the perfect lattice as it is at 0 K, whether or not that survives to this temperature.", "The force constants were fitted to the forces in 88 randomly displaced supercells, with Born charges found by perturbation theory with r²SCAN.", "Across weak bonds the value is the least sure: in three layered crystals, other random supercells moved it by 11 to 24%, and the ratio of the best direction to the worst by up to 37%.", "The strongest bonds set the cubic forces' share, which says little of a loosely held atom.", "The carriers' medians are weighted by the heat that each mode carries, and that of the free path needn't be the product of the other two. These medians follow whichever modes still carry the heat, so more scattering can raise them.", "Branches are counted from the lowest at each wavevector.", "The phonons' mesh has 567 wavevectors, and a listed mode's share of the heat is that of all its equivalent wavevectors together. The modes nearest Γ also stand for the longer waves that the mesh misses, so their shares, and those of the lowest frequencies, depend on the mesh. The four-phonon rates are sampled at random, so the lifetime and share of a mode that is scattered mostly that way can be far off.", "Tunnelling between branches is in the conductivity, and is left out of the shares of the heat and of the medians.", "The grains' walls are taken to scatter every phonon. The values by axis within one grain have the bulk crystal's tunnelling.", "An element's sites are numbered in the order in which the structure lists them.", "Wavevectors q are in the reciprocal axes of the conventional cell.", "The remaining notes are on the crystal's structure and ground state.", "The gap in r²SCAN+rVV10 is typically 20 to 30% too narrow, by our tests."], "structure": {"cell": {"a": 6.882, "c": 7.242}, "sites": [["Pd", "3e", 0.5, 0, 0], ["P", "2d", "1/3", "2/3", 0.3333], ["S", "2d", "1/3", "2/3", 0.5972], ["S", "6i", 0.1794, 0.8206, 0.1872]], "relaxed_in": "r²SCAN+rVV10", "starting_structure": "a measured one from the Crystallography Open Database"}, "values": {"conductivity_W_per_m_K": 1.3, "conductivity_by_axis_W_per_m_K": {"a": 1.4, "b": 1.4, "c": 1.1}, "isotopically_pure_conductivity_W_per_m_K": 1.4, "conductivity_in_100_nm_grains_W_per_m_K": 1.1, "conductivity_by_axis_within_one_100_nm_grain_W_per_m_K": {"a": 1.2, "b": 1.2, "c": 0.85}, "frequency_below_which_heat_is_carried_in_100_nm_grains_cm-1": {"50%": 38, "90%": 216}, "percent_of_heat_by_the_lowest_three_branches_in_100_nm_grains": 67, "lattice_thermal_diffusivity_mm2_per_s": 0.78, "isochoric_heat_capacity_MJ_per_m3_K": 1.73, "heat_carriers": {"median_free_path_nm": 17, "median_speed_km_per_s": 1.6, "median_lifetime_ps": 9.1, "percent_of_heat_capacity_that_carries_half_the_heat": 1.2}, "frequency_below_which_heat_is_carried_cm-1": {"50%": 34, "90%": 207}, "percent_of_heat_by_frequency_cm-1": {"0 to 25": 31, "25 to 50": 41, "50 to 75": 4, "75 to 100": 4, "100 to 125": 3, "125 to 150": 3, "150 to 175": 0, "175 to 200": 2, "200 to 225": 6, "225 to 250": 3, "over 250": 3}, "percent_of_heat_by_branch": {"1": 23, "2": 26, "3": 24, "4": 3, "5": 1, "6": 1, "7 to 39": 22}, "modes_that_carry_the_most_heat": [{"branch": 3, "at": "q = (1/9, 0, 0)", "equivalent_wavevectors": 6, "frequency_cm-1": 18, "speed_km_per_s": 2.9, "lifetime_ps": 37, "percent_of_heat": 6.3}, {"branch": 2, "at": "q = (1/9, 0, 0)", "equivalent_wavevectors": 6, "frequency_cm-1": 13, "speed_km_per_s": 2.2, "lifetime_ps": 37, "percent_of_heat": 3.7}, {"branch": 3, "at": "q = (0, 0, 1/7)", "equivalent_wavevectors": 2, "frequency_cm-1": 21, "speed_km_per_s": 3.0, "lifetime_ps": 30, "percent_of_heat": 2.2}, {"branch": 3, "at": "q = (1/9, 1/9, 1/7)", "equivalent_wavevectors": 12, "frequency_cm-1": 38, "speed_km_per_s": 2.5, "lifetime_ps": 10, "percent_of_heat": 2.2}, {"branch": 3, "at": "q = (1/9, 0, 1/7)", "equivalent_wavevectors": 6, "frequency_cm-1": 30, "speed_km_per_s": 2.9, "lifetime_ps": 13, "percent_of_heat": 2.1}, {"branch": 1, "at": "q = (0, 1/9, 1/7)", "equivalent_wavevectors": 6, "frequency_cm-1": 15, "speed_km_per_s": 1.7, "lifetime_ps": 38, "percent_of_heat": 2.1}, {"branch": 2, "at": "q = (0, 1/9, 1/7)", "equivalent_wavevectors": 6, "frequency_cm-1": 18, "speed_km_per_s": 1.9, "lifetime_ps": 29, "percent_of_heat": 2.1}, {"branch": 1, "at": "q = (1/9, 0, 1/7)", "equivalent_wavevectors": 6, "frequency_cm-1": 14, "speed_km_per_s": 1.6, "lifetime_ps": 33, "percent_of_heat": 1.8}], "heat_capacity_weighted_anharmonic_linewidth_percent_of_frequency": 2.3, "that_linewidth_without_four_phonon_scattering_percent": 1.2, "cubic_forces_at_classical_thermal_displacements_percent_of_harmonic": 25, "four_phonon_percent_of_heat_carrying_phonons_scattering": 16, "tunnelling_percent_of_conductivity": 8}, "ground_state": {"method": "r²SCAN+rVV10", "program": "dft", "energy_above_hull_meV_per_atom": 0, "magnetic_order": "none"}, "notes_on_the_results": {"notes": ["The conductivity would be 24% higher without four-phonon scattering, and 3% lower in the relaxation-time approximation.", "Our own correction for the longest sound waves, which phono3py's mesh samples poorly, gives 11% of the conductivity.", "Tunnelling isn't calculated again for the mean values without four-phonon scattering, with one isotope of each element and in grains, but is held at 0.11 W/(m K).", "By the fitted force constants, the lowest optical mode at Γ is 80 cm⁻¹, with 57% of its kinetic energy on S (44% on S1 and 13% on S2) and 40% on Pd; and the lowest mode of the waves that double the cell, at A, is 33 cm⁻¹, moving the atoms mostly perpendicular to c, with 62% of its kinetic energy on Pd and 31% on S (31% on S2). Under 40 cm⁻¹ the fit can be off by tens of cm⁻¹, and can hide a weak instability.", "A separate calculation of its harmonic spectrum, by frozen waves, found no imaginary mode at its own wavevectors."]}, "run_times": {"this_property": ["Drawing of randomly displaced supercells: 1 s on 4 vCPUs (AMD EPYC).", "r²SCAN+rVV10 single point, 92 runs: from 8 s (39 atoms, 12 k-points) to 42 s (65 atoms, 6 k-points) on 16 vCPUs, summing to 24 min.", "r²SCAN DFPT permittivity and Born charges with their ground state (13 atoms, 4×4×4 k-mesh, further k-points of its own for the field's response): 11 s on 16 vCPUs (AMD EPYC).", "phono3py and FourPhonon, phonon Boltzmann transport with three-phonon scattering and randomly sampled four-phonon processes, after a fit of force constants to given forces (13 atoms, 567 three-phonon q-points): 3.0 min on 16 vCPUs (AMD EPYC).", "Together these used 7.4 vCPU-hours."]}}